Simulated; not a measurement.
{"formula": "K2URuO6", "space_group": "Fm-3m", "property": "relaxed structure and formation energy", "method": {"name": "r²SCAN", "program": "dft", "known_error": "On compounds of Pa to Cm in our tests, with or without rVV10, it missed over 50 measured formation enthalpies by 0.07 to 0.08 eV per atom and 147 volumes by 2.2% on average. Its competing phases and elements may have used any of our builds. Put on one zero, their energies agreed within 0.13 meV per atom in nine of ten, but about one magnetic run in fifty ended in another state."}, "notes": ["A learned potential took the relaxation's first steps, and DFT finished it. No distortion of lower symmetry was looked for, except any that an order of spins or orbitals brings, so the crystal may be unstable against one.", "The values with spin–orbit coupling rest on a further run, with no atom moved and the spins started along c. All the others leave it out. With Pa to Cm we haven't tested the coupling's effect on the formation energy against measurement, and it can differ much between functionals and between programs.", "The hull is built from a list of measured and predicted phases of these elements, in the same method. Most of those were relaxed by a learned potential and then loosely by DFT, which in a few left the potential's cell as it was.", "In our tests the cohesive energies of 22 transition metals missed by 0.4 eV per atom on average, and a compound carries its elements' errors in proportion.", "In our tests the cohesive energies of Th to Cm missed by up to 1 eV per atom.", "The states at the Fermi level are averaged over about 0.1 eV.", "The formation energy is relative to bcc K, α-U, hcp Ru and O₂ molecules.", "Our list of phases has no other structure of this formula, so none was compared.", "Uranium has no stable isotope, so this crystal is radioactive.", "Without a U, r²SCAN can turn an insulating oxide or halide with moments into a metal.", "The magnetic orders were compared without spin–orbit coupling, which is strong on Ru, and can change which is lowest.", "r²SCAN can give a metal moments that are too large, or that the real one lacks, and can choose the wrong order."], "caution": "Some of these results are doubtful; see the notes after them.", "values": {"formation_energy_eV_per_atom": -2.334, "energy_above_hull_meV_per_atom": 21, "cohesive_energy_eV_per_atom": 5.38, "band_gap_eV": 0.0, "states_at_fermi_level_per_eV_per_atom": 0.24, "unenhanced_sommerfeld_coefficient_mJ_per_K2_per_mol_of_atoms": 0.57, "density_g_per_cm3": 6.3, "volume_Å3_per_atom": 13.54, "magnetic_order": "antiferromagnetic", "kind_of_order_is_decided_in_this_method": true, "net_moment_μB_per_formula_unit": 0.0, "formation_energy_with_spin_orbit_eV_per_atom": -2.361, "band_gap_with_spin_orbit_eV": 0.0, "states_at_fermi_level_with_spin_orbit_per_eV_per_atom": 0.27, "dimensions_of_bonding": 3, "is_polar": false, "nearest_neighbours_Å": {"Ru–O": 1.99, "U–O": 2.09, "K–O": 2.88}, "neighbours": {"K": "12 O at 2.88 Å [KO₁₂ cuboctahedron]", "U": "6 O at 2.09 Å [UO₆ octahedron]", "Ru": "6 O at 1.99 Å [RuO₆ octahedron]", "O": "1 Ru at 1.99 Å, 1 U at 2.09 Å and 4 K at 2.88 Å"}, "shortest_distances_of_other_pairs_Å": {"K–U": 3.53, "K–Ru": 3.53}, "lowest_mixture_of_other_formulas": [{"formula": "K2UO4", "space_group": "I4/mmm", "share_of_atoms": 0.7, "formation_energy_eV_per_atom": -2.853, "structure_is_from": "the Materials Project"}, {"formula": "RuO2", "space_group": "P4_2/mnm", "share_of_atoms": 0.3, "formation_energy_eV_per_atom": -1.193, "structure_is_from": "the Materials Project"}], "energy_above_that_mixture_meV_per_atom": 21}, "structure": {"cell": {"a": 8.151}, "sites": [["K", "8c", 0.25, 0.25, 0.25], ["U", "4a", 0, 0, 0], ["Ru", "4b", 0.5, 0.5, 0.5], ["O", "24e", 0.2562, 0, 0]], "relaxed_in": "r²SCAN", "before_relaxation": {"source": "a calculated one from the Alexandria database", "space_group": "Fm-3m", "cell": {"a": 8.228}, "sites": [["K", "8c", 0.25, 0.25, 0.25], ["U", "4a", 0, 0, 0], ["Ru", "4b", 0.5, 0.5, 0.5], ["O", "24e", 0.2553, 0, 0]]}}, "notes_on_the_results": {"notes": ["Through its 6 O, U shares corners with 6 Ru. Through its 6 O, Ru shares corners with 6 U. That count leaves out K.", "The Ru ions lie on a symmetry axis and, by a rough count from the net moment, may have their d level partly filled. Uniform strains that split it led to no clearly lower state, but no run started from a Jahn–Teller distortion that alternates from ion to ion. So r²SCAN could have missed a gap that needs such a distortion, or an order of the orbitals or charges.", "In its magnetic order, a distortion shifts atoms by up to 0.05 Å, which is averaged out in the structure that is given. Before that averaging, Ru has 6 O (2 at 1.94 and 4 at 2.01 Å).", "It has no gap, as the valence and conduction bands overlap, by at least 0.46 eV.", "With spin–orbit coupling it has no gap, as the valence and conduction bands overlap by at least 0.52 eV. Without it there is none, as they overlap by at least 0.46 eV. The two overlaps come from different k-points, so a change in them needn't all be the coupling's."]}, "run_times": {"relaxation_and_ground_state": ["The learned potential PET-OMat, first guess at the structure, which DFT may not use (10 atoms): 11 s on 4 vCPUs (AMD EPYC).", "r²SCAN single point, 17 runs: from 9 s (10 atoms, 5×5×5 k-mesh, light settings) to 47 s (20 atoms, 64 k-points, spin-polarised, light settings) on 4 vCPUs (Intel Xeon), summing to 5.9 min.", "r²SCAN single point, 2 runs (spin-polarised): 22 s (40 atoms, 64 k-points, light settings) and 22 s (20 atoms, 360 k-points) on 16 vCPUs.", "r²SCAN relaxation, 3 runs (spin-polarised): from 20 s (10 atoms, 7×7×7 k-mesh, 4 steps) to 2.0 min (20 atoms, 150 k-points, 8 steps) on 16 vCPUs (Intel Xeon), summing to 3.8 min.", "r²SCAN single point with band energies, 3 runs (20 atoms, 360 k-points, spin-polarised): from 18 s (bands at 288 k-points) to 38 s (bands at 90 k-points) on 16 vCPUs, summing to 79 s.", "r²SCAN single point with density of states (20 atoms, 64 k-points, 512-point k-mesh for the density of states, spin-polarised): 23 s on 16 vCPUs (Intel Xeon).", "r²SCAN+SOC single point with density of states (20 atoms, 64 k-points, 512-point k-mesh for the density of states): 77 s on 16 vCPUs (Intel Xeon).", "r²SCAN+SOC single point with band energies (20 atoms, 64 k-points, bands at 12 k-points): 61 s on 16 vCPUs (Intel Xeon).", "Together these used 2.7 vCPU-hours."]}}